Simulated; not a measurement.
{"formula": "BaF2", "space_group": "Fm-3m", "property": "point defect", "of": {"defect": "interstitial F"}, "method": {"name": "HSE06 supercell at one k-point, with the atoms held where r²SCAN left them after a search in PBEsol, and corrected for its size", "program": "VASP 6.6.1, with our DFT code for the band gap and the permittivities, and pydefect 0.10.1 for the correction", "known_error": "This sort of defect wasn't checked systematically, but donors' levels deeper than 0.1 eV were 0.3 eV from measured ones on average, and anion vacancies' 0.5 eV."}, "notes": ["Charges from +1 to −1 were calculated, in a supercell of 48 atoms whose images lie 10.7 Å apart. There, at one mean-value k-point, away from Γ, VASP relaxed seven defect structures with PBEsol, and then, with r²SCAN, the best at each charge that the defect held. A relaxation stops, often at its first step in the second functional, once it is predicted to gain under 4 meV more in the first or 8 meV in the second, and that gain is counted. One that runs out of steps may have up to 50 meV left. The size correction (after Kumagai and Oba) uses a static permittivity of 7.7.", "Each charge's spin was chosen at a k-point that splits degenerate levels, and in PBEsol unless another came close there, so a higher one may be the true one. Only the nearest neighbours are listed, so longer bonds may be left out.", "The remaining notes are on the crystal's structure and ground state.", "The gap of a halide in r²SCAN is typically 25 to 35% too narrow, by our tests."], "caution": "Some of these results are doubtful; see the notes after them.", "values": {"host_band_gap_eV": 8.77, "stable_charges": [0, -1], "further_charges_may_be_stable": true, "transition_levels": [{"charges": "0/-1", "above_valence_band_eV": 1.63, "below_conduction_band_eV": 7.14}]}, "structure": {"cell": {"a": 6.194}, "sites": [["Ba", "4a", 0, 0, 0], ["F", "8c", 0.25, 0.25, 0.25]], "relaxed_in": "r²SCAN", "starting_structure": "a measured one from the Crystallography Open Database"}, "ground_state": {"method": "r²SCAN", "program": "our DFT code", "energy_above_hull_meV_per_atom": 0, "magnetic_order": "none"}, "notes_on_the_results": {"notes": ["VASP then ran HSE06 on three of the defect's structures and on the perfect cell, with the atoms held. Those are the states that were stable in r²SCAN or might become so, and the hybrid hasn't tested any other charge. The valence-band top is the perfect cell's highest level, moved by r²SCAN's step from its k-point to the true top, and the gap of 8.8 eV is HSE06's by our DFT code.", "The study in r²SCAN has these doubts. At a charge of +1, but for the move of the valence-band top to HSE06's, holes are bound hardly more deeply than in the perfect crystal, if at all, and may lie on the host. So that charge isn't counted. Whether a charge more positive than 0 is stable isn't known, since that turns on an energy that this method can't give. The hybrid ran only on its structures, so a level beside a charge of +1 isn't settled here either.", "As the Fermi level rises through the gap, the defect's charge goes from 0 to −1. (0/−1) lies 1.63 eV above the valence-band top and 7.14 eV below the conduction-band bottom. No positive state was found to be stable in the gap.", "Counting from the valence-band top, the study from r²SCAN's energies, in the same gap, has (+1/0) at 0.80 eV; (0/−1) at 1.91 eV. Not all of that study's levels are settled.", "At a charge of −1, it has 8 F at 2.80 Å and 6 Ba at 2.94 to 2.98 Å. At a charge of 0, with one unpaired electron and 72% of the atoms' spin on one F, it has 8 F at 2.74 Å and 6 Ba at 3.05 to 3.11 Å.", "In HSE06 some of the charge is in a band at a charge of +1, so that state is left out.", "HSE06 often makes so wide a gap too narrow, by a few tenths of an eV or, in the widest, by over 2 eV, so levels may lie further from one edge or both than is given, and one just inside the true gap may be missed."]}, "run_times": {"this_property": ["Our DFT code, r²SCAN single point (3 atoms, 6×6×6 k-mesh): 4 s on 4 vCPUs (AMD EPYC).", "Our DFT code, HSE06 single point with band energies (3 atoms, 5×5×5 k-mesh, bands at 2 k-points): 8 s on 16 vCPUs (AMD EPYC).", "Our DFT code, r²SCAN single point with band energies (3 atoms, 7×7×7 k-mesh, bands at 4 k-points): 4 s on 4 vCPUs (AMD EPYC).", "Our DFT code, r²SCAN DFPT Γ-point phonons, permittivity and Born charges with their ground state (3 atoms, 6×6×6 k-mesh, further k-points of its own for the field's response): 9 s on 4 vCPUs (AMD EPYC).", "pydefect, finite-size charge corrections, 10 runs: 2 to 3 s each on 4 vCPUs, summing to 24 s.", "Its runs, timed or not, include those on the perfect crystal, and the semilocal search for the defect's structures."]}}